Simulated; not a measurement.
{"formula": "Na2PdIn2O6", "space_group": "C2/m", "property": "spin–orbit splittings at the band edges", "method": {"name": "r²SCAN with spin–orbit coupling", "program": "dft", "known_error": "In our tests on 11 semiconductors with no atom heavier than tellurium, r²SCAN's split-off energies were typically 5% under the measured ones (in Carrier and Wei, arXiv:cond-mat/0403409), while its gaps are usually too narrow, and its spin splittings have had only one test against measurement (Sakano et al., arXiv:1205.3005)."}, "notes": ["The bands, and so the gap, were made self-consistent with spin–orbit coupling, with no atom moved.", "The crystal has an inversion, which with time reversal keeps every level twofold, so no band's spins are split.", "Coordinates of k are in the reciprocal axes of the conventional cell.", "The remaining notes are on the crystal's structure and ground state.", "The gap of an oxide of Zn, Cd, In or tetravalent Sn in r²SCAN is often half the real one."], "structure": {"cell": {"a": 5.533, "b": 9.465, "c": 5.74, "beta": 107.21}, "sites": [["Na", "4g", 0, 0.1599, 0], ["Pd", "2c", 0, 0, 0.5], ["In", "4h", 0, 0.336, 0.5], ["O", "4i", 0.2448, 0, 0.3012], ["O", "8j", 0.214, 0.1587, 0.6989]], "relaxed_in": "r²SCAN", "starting_structure": "a calculated one from the Alexandria database"}, "values": {"r²SCAN_gap_without_the_coupling_eV": 2.31, "r²SCAN_gap_with_the_coupling_eV": 2.32, "valence_top_at": "zone-boundary point k = (0.5, 0.5, −0.5)", "conduction_bottom_at": "near k = (0, 0.92, 0.5)", "valence_spin_splitting_meV": 0, "valence_spin_splitting_coefficient_α_eV_Å": 0, "conduction_spin_splitting_meV": 0, "conduction_spin_splitting_coefficient_α_eV_Å": 0}, "ground_state": {"method": "r²SCAN", "program": "dft", "energy_above_hull_meV_per_atom": 31, "magnetic_order": "none"}, "notes_on_the_results": {"notes": ["Without the coupling, neither edge is a threefold level that lies clear of the other bands, so no split-off energy is given."]}, "run_times": {"this_property": ["r²SCAN+SOC single point with band energies (11 atoms, 64 k-points, with a search for the band edges over many further k-points): 8 s on 16 vCPUs (Intel Xeon)."]}}